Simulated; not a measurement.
{"series": "A molecule breaks one of a surface atom's bonds (the proton's relay: none; the surface: Si(111), with one H on each top Si atom; the site: 1; the bond: to *Si (a back bond); the atom's end groups: I₃; the atom's bonds to the solid: 1; the added atom: Ge)", "what_changes": "the etchant", "about": "These values are gathered from the members' own records, and the series may have further members that aren't given here. A pair of members is compared in the methods that have both. The methods disagree on it if two put it in opposite orders, each by more than any stated margin, and it's otherwise too close to tell if one is within that margin. Signs are counted likewise. A percentage is null where the mean size is within the margin. Agreement between methods doesn't show that they're right.", "quantities": [{"quantity": "the adsorption energy, in eV", "methods_and_checks": [{"for": ["HI"], "about": "Plane-wave PAW DFT on slabs in VASP 6.6.1, with no zero-point terms. A learned potential proposed the structures, r²SCAN+rVV10 converged them, and any other method is a single point on those. Where 17 saddles from the same search were set against experiments, mostly for small molecules on silicon and metals, r²SCAN+rVV10's energy from the gas was off by 0.38 eV on average (70% of their mean size), and too low in 16. Against seven measured activation energies of eliminations from silanes, halodisilanes and germanes in the gas, r²SCAN+rVV10 with zero-point terms was off by 0.18 eV on average (8%), and missed our mark on the changes between like reactions (0.28 eV off, or about 100% of their mean size). On those molecules ωB97M-V (7%) and CCSD(T) (5%) met our marks. The highest step of one atom's removal didn't predict the measured activation energies of eight whole etches of Si and SiO₂, and missed our mark. Three of those, all by halogens or their atoms, had a stage for which no path to a stable product was found, and the other five were off by 0.8 eV on average (about 80%). These checks, and any counts of repeated searches, are from calculations in our DFT code, another code. The quickest 26 of 28 steps that were searched afresh in both codes had the same sort of outcome, though in one a search found only a part of the path. Their r²SCAN+rVV10 barriers and other energies differed by a mean 0.018 eV (under 2%), and by at most 0.05 eV but for two reaction energies (0.13 and 0.28 eV), whose searches probably found different products. The other 2 weren't compared. RPBE has no dispersion term, so can put a state that dispersion binds, as it does a large adsorbed molecule, far too high. The methods' agreement is therefore also counted without it."}, {"for": ["H₂O"], "about": "Plane-wave PAW DFT on slabs in VASP 6.6.1, with no zero-point terms. A learned potential proposed the structures, r²SCAN+rVV10 converged them, and any other method is a single point on those. Where 17 saddles from the same search were set against experiments, mostly for small molecules on silicon and metals, r²SCAN+rVV10's energy from the gas was off by 0.38 eV on average (70% of their mean size), and too low in 16. Against seven measured activation energies of eliminations from silanes, halodisilanes and germanes in the gas, r²SCAN+rVV10 with zero-point terms was off by 0.18 eV on average (8%), and missed our mark on the changes between like reactions (0.28 eV off, or about 100% of their mean size). On those molecules ωB97M-V (7%) and CCSD(T) (5%) met our marks. The highest step of one atom's removal didn't predict the measured activation energies of eight whole etches of Si and SiO₂, and missed our mark. Three of those, all by halogens or their atoms, had a stage for which no path to a stable product was found, and the other five were off by 0.8 eV on average (about 80%). These checks, and any counts of repeated searches, are from calculations in our DFT code, another code. The quickest 26 of 28 steps that were searched afresh in both codes had the same sort of outcome, though in one a search found only a part of the path. Their r²SCAN+rVV10 barriers and other energies differed by a mean 0.018 eV (under 2%), and by at most 0.05 eV but for two reaction energies (0.13 and 0.28 eV), whose searches probably found different products. The other 2 weren't compared. RPBE has no dispersion term, so can put a state that dispersion binds, as it does a large adsorbed molecule, far too high. The methods' agreement is therefore also counted without it. A value “on a cluster” is a hybrid's on the slab, corrected to the named method on a cluster that is cut from it, and so isn't independent of that hybrid's."}], "members": [{"member": "HI", "r²SCAN+rVV10": -0.25, "HSE06-D3(BJ)": -0.37, "rev-vdW-DF2": -0.28, "RPBE": 0.07}, {"member": "H₂O", "note": "Its own record lists a doubt.", "r²SCAN+rVV10": -0.27, "HSE06-D3(BJ)": -0.24, "rev-vdW-DF2": -0.24, "RPBE": 0.03, "ωB97M-V on a cluster": -0.22}], "agreement": {"margin": 0.03, "all methods but RPBE and ωB97M-V on a cluster": {"on_each_member's_sign": {"agree": 2, "disagree": 0}, "on_each_pair's_order": {"agree": 0, "disagree": 0, "too_close_to_tell": 1}}, "all methods": {"on_each_member's_sign": {"agree": 0, "disagree": 1, "too_close_to_tell": 1}, "on_each_pair's_order": {"agree": 0, "disagree": 1}}, "HSE06-D3(BJ) against r²SCAN+rVV10": {"on_each_member's_sign": {"agree": 2, "disagree": 0}, "on_each_pair's_order": {"agree": 0, "disagree": 0, "too_close_to_tell": 1}, "mean_difference": -0.045, "mean_absolute_difference_as_percent_of_the_mean_size": 28.8, "mean_absolute_difference_in_changes_between_members_as_percent_of_their_mean_size": null}, "rev-vdW-DF2 against r²SCAN+rVV10": {"on_each_member's_sign": {"agree": 2, "disagree": 0}, "on_each_pair's_order": {"agree": 0, "disagree": 0, "too_close_to_tell": 1}, "mean_difference": 0.0, "mean_absolute_difference_as_percent_of_the_mean_size": 11.5, "mean_absolute_difference_in_changes_between_members_as_percent_of_their_mean_size": null}, "RPBE against r²SCAN+rVV10": {"on_each_member's_sign": {"agree": 0, "disagree": 1, "too_close_to_tell": 1}, "on_each_pair's_order": {"agree": 0, "disagree": 0, "too_close_to_tell": 1}, "mean_difference": 0.31, "mean_absolute_difference_as_percent_of_the_mean_size": 119.2, "mean_absolute_difference_in_changes_between_members_as_percent_of_their_mean_size": null}}}, {"quantity": "the reaction energy, in eV", "methods_and_checks": [{"for": ["HI"], "about": "Plane-wave PAW DFT on slabs in VASP 6.6.1, with no zero-point terms. A learned potential proposed the structures, r²SCAN+rVV10 converged them, and any other method is a single point on those. Where 17 saddles from the same search were set against experiments, mostly for small molecules on silicon and metals, r²SCAN+rVV10's energy from the gas was off by 0.38 eV on average (70% of their mean size), and too low in 16. Against seven measured activation energies of eliminations from silanes, halodisilanes and germanes in the gas, r²SCAN+rVV10 with zero-point terms was off by 0.18 eV on average (8%), and missed our mark on the changes between like reactions (0.28 eV off, or about 100% of their mean size). On those molecules ωB97M-V (7%) and CCSD(T) (5%) met our marks. The highest step of one atom's removal didn't predict the measured activation energies of eight whole etches of Si and SiO₂, and missed our mark. Three of those, all by halogens or their atoms, had a stage for which no path to a stable product was found, and the other five were off by 0.8 eV on average (about 80%). These checks, and any counts of repeated searches, are from calculations in our DFT code, another code. The quickest 26 of 28 steps that were searched afresh in both codes had the same sort of outcome, though in one a search found only a part of the path. Their r²SCAN+rVV10 barriers and other energies differed by a mean 0.018 eV (under 2%), and by at most 0.05 eV but for two reaction energies (0.13 and 0.28 eV), whose searches probably found different products. The other 2 weren't compared. RPBE has no dispersion term, so can put a state that dispersion binds, as it does a large adsorbed molecule, far too high. The methods' agreement is therefore also counted without it."}, {"for": ["H₂O"], "about": "Plane-wave PAW DFT on slabs in VASP 6.6.1, with no zero-point terms. A learned potential proposed the structures, r²SCAN+rVV10 converged them, and any other method is a single point on those. Where 17 saddles from the same search were set against experiments, mostly for small molecules on silicon and metals, r²SCAN+rVV10's energy from the gas was off by 0.38 eV on average (70% of their mean size), and too low in 16. Against seven measured activation energies of eliminations from silanes, halodisilanes and germanes in the gas, r²SCAN+rVV10 with zero-point terms was off by 0.18 eV on average (8%), and missed our mark on the changes between like reactions (0.28 eV off, or about 100% of their mean size). On those molecules ωB97M-V (7%) and CCSD(T) (5%) met our marks. The highest step of one atom's removal didn't predict the measured activation energies of eight whole etches of Si and SiO₂, and missed our mark. Three of those, all by halogens or their atoms, had a stage for which no path to a stable product was found, and the other five were off by 0.8 eV on average (about 80%). These checks, and any counts of repeated searches, are from calculations in our DFT code, another code. The quickest 26 of 28 steps that were searched afresh in both codes had the same sort of outcome, though in one a search found only a part of the path. Their r²SCAN+rVV10 barriers and other energies differed by a mean 0.018 eV (under 2%), and by at most 0.05 eV but for two reaction energies (0.13 and 0.28 eV), whose searches probably found different products. The other 2 weren't compared. RPBE has no dispersion term, so can put a state that dispersion binds, as it does a large adsorbed molecule, far too high. The methods' agreement is therefore also counted without it. A value “on a cluster” is a hybrid's on the slab, corrected to the named method on a cluster that is cut from it, and so isn't independent of that hybrid's."}], "members": [{"member": "HI", "r²SCAN+rVV10": -0.08, "HSE06-D3(BJ)": 0.33, "rev-vdW-DF2": 0.05, "RPBE": -0.81}, {"member": "H₂O", "note": "Its own record lists a doubt.", "r²SCAN+rVV10": 0.46, "HSE06-D3(BJ)": 1.01, "rev-vdW-DF2": 0.64, "RPBE": -0.24, "ωB97M-V on a cluster": 0.76}], "agreement": {"margin": 0.03, "all methods but RPBE and ωB97M-V on a cluster": {"on_each_member's_sign": {"agree": 1, "disagree": 1}, "on_each_pair's_order": {"agree": 1, "disagree": 0}}, "all methods": {"on_each_member's_sign": {"agree": 0, "disagree": 2}, "on_each_pair's_order": {"agree": 1, "disagree": 0}}, "HSE06-D3(BJ) against r²SCAN+rVV10": {"on_each_member's_sign": {"agree": 1, "disagree": 1}, "on_each_pair's_order": {"agree": 1, "disagree": 0}, "mean_difference": 0.48, "mean_absolute_difference_as_percent_of_the_mean_size": 177.8, "mean_absolute_difference_in_changes_between_members_as_percent_of_their_mean_size": 25.9}, "rev-vdW-DF2 against r²SCAN+rVV10": {"on_each_member's_sign": {"agree": 1, "disagree": 1}, "on_each_pair's_order": {"agree": 1, "disagree": 0}, "mean_difference": 0.155, "mean_absolute_difference_as_percent_of_the_mean_size": 57.4, "mean_absolute_difference_in_changes_between_members_as_percent_of_their_mean_size": 9.3}, "RPBE against r²SCAN+rVV10": {"on_each_member's_sign": {"agree": 1, "disagree": 1}, "on_each_pair's_order": {"agree": 1, "disagree": 0}, "mean_difference": -0.715, "mean_absolute_difference_as_percent_of_the_mean_size": 264.8, "mean_absolute_difference_in_changes_between_members_as_percent_of_their_mean_size": 5.6}}}]}